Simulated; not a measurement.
{"fragment": "CCHCHCHCC", "formula": "C6H3", "face": "Ir(111)", "about": "Part of a network of reactions for the thermal atomic layer deposition of Ir on itself. The slab was cut from the crystal at rev-vdW-DF2's lattice (a = 3.859 Å), and is 11.1 Å thick, with its lowest 67% of atoms held. In rev-vdW-DF2's tests of this slab with Cl, CO and an adatom, a finer k-mesh than the energies' moved an energy of adsorption by up to 0.02 eV (1.0%), a wider cell (where the site was the same) by 0.05 eV (2.3%), and more held layers by 0.06 eV (2.9%), where the percentages are of those energies' mean size.", "method": "Plane-wave PAW DFT. rev-vdW-DF2 made the structures and vibrations, from starts that learned potentials proposed, and r²SCAN+rVV10, optB88-vdW and RPBE are single points on those structures. optB88-vdW is close kin to rev-vdW-DF2, so their agreement shows little, and RPBE has no dispersion, so it binds large fragments too weakly. A star marks what is adsorbed. Each fragment is alone in its cell on a clean face, where a film that grows is crowded and rough. Energies are electronic, with no zero-point energy unless they say so. The slab is Ir96, with its lowest 64 atoms held, in a cell of 1.03 nm² by 30 Å, with a dipole correction. Its k-mesh is 2×2 shifted for structures and 3×3 shifted for energies, which are extrapolated from a Gaussian smearing of 0.2 eV. Each energy had a search for lower electronic states. rev-vdW-DF2's also tested for a magnet, and the other methods have spin only where it found one. Free molecules and solids were relaxed in rev-vdW-DF2 too, in cells and meshes of their own, and each method has one cutoff for them and the slab. Atoms count as bonded within 1.22 times the sum of their covalent radii plus 0.1 Å, and hollows of different stacking aren't told apart. Wavenumbers are with the slab held still, so by the reduced mass the stretch of a bond to one of its atoms is too low, by up to about half where that atom is much the lighter.", "search": "The learned potential PET-MAD relaxed 64 starts, which were made by docking it at random sites. It then tried 32 changes to the lowest. Another learned potential relaxed 96 more starts. DFT relaxed 5 of the proposed structures.", "known_errors": ["Against 9 binding energies of H, O and small molecules on Ru, Rh and Ir, derived from measurements, the mean absolute error was 0.33 eV (29% of the mean size) in rev-vdW-DF2, 0.49 (43%) in r²SCAN+rVV10, 0.33 (29%) in optB88-vdW and 0.29 (25%) in RPBE. In rev-vdW-DF2, all of them were too strong. RPBE's error is mostly that of NH₃ and two alkanes, which it binds too weakly or not at all. In rev-vdW-DF2, 7 differences between them of over 0.2 eV (0.61 on average) were 25% off, and 100% had the right sign. So rev-vdW-DF2 missed our pass mark (0.2 eV and 25%, with differences under 50% off and 85% right in sign). Trends between faces are barely tested. No measured case had a halogen, a precursor or a large ligand, or was on Mo or a compound.", "A random 75 early fragments were searched again, about three times as hard and from another seed. In rev-vdW-DF2 that found a state over 0.1 eV lower (3% of a mean formation energy) in 6 of them, by at most 0.8 eV. The larger ones among them had had about 50 to 65 starts on PET-MAD, where later ones have 112."], "first_starts_that_became_something_else_on_PET-MAD": {"cyclo[CCCCHCHCH]*": 1}, "formation_energy_eV": {"reaction": "6 CH4(g) → CCHCHCHCC* + 10.5 H2(g)", "rev-vdW-DF2": 6.27, "r²SCAN+rVV10": 6.93, "optB88-vdW": 6.34, "RPBE": 8.01, "range": "1.74 eV, 25% of their mean size (0.66 eV without RPBE)", "signs": "agree"}, "in_rev-vdW-DF2": {"bonded": "C to 3 Ir (×2); C to 1 Ir", "bonds_to_the_slab_Å": {"C1–Ir(s)": [1.99, 1.99, 2.19], "C2–Ir(s)": [2.06], "C9–Ir(s)": [2.02, 2.02, 2.04]}, "own_bonds_Å": {"C1–C2": 1.37, "C2–C3": 1.36, "C3–H4": 1.09, "C3–C5": 1.42, "C5–H6": 1.09, "C5–C7": 1.38, "C7–H8": 1.09, "C7–C9": 1.42}, "bader_charge_e": -0.61, "bader_charges_e": {"C1": -0.32, "C2": -0.19, "C3": 0.06, "H4": 0.06, "C5": 0.02, "H6": 0.04, "C7": 0.01, "H8": 0.06, "C9": -0.36}, "work_function_eV": {"clean": 5.75, "with_it": 4.83}, "d_band_centre_of_the_bonded_atoms_when_clean_eV": -2.13, "largest_move_of_a_slab_atom_Å": 0.35, "wavenumbers_cm-1": "76 188 193 335 357 392 431 440 500 504 563 621 705 818 836 937 961 1071 1156 1189 1331 1417 1450 1647 3064 3071 3094", "poses_and_their_eV_above_it_on_the_structures_mesh": [["C to 3 Ir (×2); C to 1 Ir", 0.0], ["C to 3 Ir (×2); C to 1 Ir (×4)", 0.24], ["C to 3 Ir (×2); C to 2 Ir; C to 1 Ir (×3)", 0.28], ["C to 3 Ir (×2); C to 2 Ir; C to 1 Ir", 0.35], ["C to 3 Ir (×2); C to 2 Ir", 0.4]], "structure_Å": "C1 0.00 0.00 1.38; C2 0.01 -1.08 2.22; C3 0.01 -1.57 3.48; H4 0.01 -0.87 4.32; C5 0.02 -2.97 3.75; H6 0.03 -3.28 4.79; C7 0.01 -3.94 2.77; H8 0.02 -4.99 3.07; C9 0.01 -3.68 1.38; Ir(s) 0.00 -1.93 0.34; Ir(s) -1.41 0.56 0.09; Ir(s) 1.41 0.56 0.08; Ir(s) 1.43 -4.28 0.07; Ir(s) -1.42 -4.27 0.07"}, "run_times": ["a search for a fragment's poses with the learned potential PET-MAD (105 atoms): 413 s on 16 vCPUs (AMD EPYC).", "relaxations with a learned potential, and not DFT (105 atoms): 23 s on one shared H100.", "rev-vdW-DF2 relaxation of a slab, 6 runs (96 to 105 atoms): 58 to 225 s each on 16 vCPUs (AMD EPYC).", "rev-vdW-DF2 single point on a slab, with a search for lower electronic states, 3 runs (96 to 105 atoms): 37 to 470 s each on 16 vCPUs (AMD EPYC).", "r²SCAN+rVV10 single point on a slab, with a search for lower electronic states, 2 runs (96 to 105 atoms): 237 to 276 s each on 16 vCPUs (AMD EPYC).", "optB88-vdW single point on a slab, with a search for lower electronic states, 2 runs (96 to 105 atoms): 70 to 87 s each on 16 vCPUs (AMD EPYC).", "RPBE single point on a slab, with a search for lower electronic states, 2 runs (96 to 105 atoms): 52 to 74 s each on 16 vCPUs (AMD EPYC).", "rev-vdW-DF2 force constants of an adsorbate by finite differences in the DFT code, 2 runs (105 atoms): 546 to 963 s each on 16 vCPUs (AMD EPYC)."]}